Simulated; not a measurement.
{"formula": "C13H19NO4S", "space_group": "P2_1", "property": "band gap", "method": {"name": "HSE06, without phonons or spin–orbit coupling, but for the values that name the coupling", "program": "dft", "known_error": "In our tests on crystals of molecules or rare-gas atoms, HSE06's gap was 2 to 4.6 eV narrower than our G₀W₀'s and 3.8 narrower than one measured band gap, though 0.3 above one edge of absorption."}, "notes": ["Coordinates of k are in the reciprocal axes of the conventional cell."], "structure": {"cell": {"a": 7.503, "b": 6.859, "c": 12.136, "beta": 97.77}, "sites": [["C", "2a", 0.0277, 0.0103, 0.3266], ["C", "2a", 0.062, 0.8146, 0.1575], ["C", "2a", 0.0888, 0.0135, 0.2126], ["C", "2a", 0.1115, 0.0978, 0.6431], ["C", "2a", 0.1849, 0.2572, 0.7295], ["C", "2a", 0.277, 0, 0.6113], ["C", "2a", 0.3054, 0.8546, 0.8077], ["C", "2a", 0.3793, 0.1587, 0.5521], ["C", "2a", 0.3892, 0.2088, 0.7488], ["C", "2a", 0.392, 0.9833, 0.7272], ["C", "2a", 0.4199, 0.4026, 0.2785], ["C", "2a", 0.4688, 0.2895, 0.6483], ["C", "2a", 0.4653, 0.2844, 0.8628], ["H", "2a", 0.013, 0.1224, 0.16], ["H", "2a", 0.0268, 0.1562, 0.3625], ["H", "2a", 0.0825, 0.8196, 0.0702], ["H", "2a", 0.1144, 0.9167, 0.3842], ["H", "2a", 0.1547, 0.706, 0.1988], ["H", "2a", 0.1672, 0.8947, 0.8159], ["H", "2a", 0.2302, 0.0548, 0.22], ["H", "2a", 0.2487, 0.8648, 0.5648], ["H", "2a", 0.2885, 0.2418, 0.4918], ["H", "2a", 0.305, 0.704, 0.779], ["H", "2a", 0.3451, 0.4772, 0.3368], ["H", "2a", 0.3402, 0.4059, 0.1962], ["H", "2a", 0.3819, 0.8601, 0.8908], ["H", "2a", 0.3852, 0.7745, 0.3399], ["H", "2a", 0.4357, 0.4429, 0.6354], ["H", "2a", 0.4327, 0.2499, 0.3039], ["H", "2a", 0.4325, 0.6908, 0.0916], ["H", "2a", 0.4791, 0.0884, 0.5079], ["H", "2a", 0.4842, 0.9335, 0.1386], ["O", "2a", 0.0451, 0.5666, 0.3909], ["O", "2a", 0.1549, 0.4431, 0.6795], ["O", "2a", 0.2547, 0.4879, 0.9844], ["O", "2a", 0.288, 0.1384, 0.022], ["N", "2a", 0.121, 0.2426, 0.8356], ["S", "2a", 0.2796, 0.2941, 0.9417]], "relaxed_in": "r²SCAN+rVV10", "starting_structure": "a measured one from the Crystallography Open Database"}, "values": {"band_gap_eV": 4.87, "gap_type": "direct", "valence_top_at": "zone-boundary point k = (0.5, 0, 0)", "conduction_bottom_at": "zone-boundary point k = (0.5, 0, 0)", "least_direct_gap_eV": 4.87, "band_gap_with_spin_orbit_eV": 4.87}, "ground_state": {"method": "r²SCAN+rVV10", "program": "dft", "energy_above_hull_meV_per_atom": 197, "band_gap_eV": 3.59, "magnetic_order": "none"}, "notes_on_the_results": {"notes": ["The valence bands are as high at the zone-boundary point k = (0.5, 0, −0.5), to within 0.01 eV.", "Spin–orbit coupling doesn't change the gap in r²SCAN on this structure, and so is taken not to change HSE06's.", "The remaining notes are on the crystal's structure and ground state.", "Its volume ends 5% smaller than in the measured structure from which it began. The calculation leaves out thermal and zero-point expansion."]}, "run_times": {"this_property": ["HSE06 single point with band energies (76 atoms, 12 k-points, bands at 6 k-points): 52 s on 16 vCPUs (Intel Xeon).", "r²SCAN single point, 2 runs (76 atoms): 24 s (18 k-points) and 36 s (60 k-points) on 16 vCPUs (Intel Xeon).", "r²SCAN single point with band energies, 3 runs (76 atoms, 18 k-points): from 20 s (bands at 10 k-points) to 92 s (bands at 68 k-points) on 16 vCPUs (Intel Xeon), summing to 2.5 min.", "r²SCAN+SOC single point with band energies (76 atoms, 18 k-points, with a search for the band edges over many further k-points): 6.6 min on 16 vCPUs (Intel Xeon).", "Together these used 2.9 vCPU-hours.", "Of these, the runs added for a study of the band edges with spin–orbit coupling (methods run: r²SCAN, r²SCAN+SOC) used 2.7 vCPU-hours.", "A calculation may also rest on runs that weren't added for it."]}}